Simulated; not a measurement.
{"formula": "FeSi", "space_group": "P2_13", "property": "the elastic constants, and the bulk, shear and Young's moduli", "method": {"name": "small strains, starting from the crystal as relaxed in revPBE+D3", "program": "our DFT code", "run_in": "revPBE+D3", "as_run": ["Our DFT code strained the relaxed crystal, in revPBE+D3."], "in_general": "The cell is strained slightly along each independent direction, its atoms are relaxed, and the elastic constants are read from the stresses, in the ground state's own method and magnetic order. The moduli are Hill's means for a dense polycrystal at 0 K. They say how a perfect crystal gives at first, and nothing of when it yields or breaks. Our DFT code, VASP or ABINIT gives the forces and stresses, and our own scripts fit the constants to them. Outside our DFT code they also relax the atoms, and they correct VASP's stress for its cutoff."}, "notes": ["Our DFT code strained the relaxed crystal, in revPBE+D3."], "values": {"bulk_modulus_in_GPa": 249, "shear_modulus_in_GPa": 168, "Young's_modulus_in_GPa": 411}, "structure": {"cell": {"a": 4.377}, "sites": [["Fe", "4a", 0.1117, 0.1117, 0.1117], ["Si", "4a", 0.4082, 0.4082, 0.4082]], "relaxed_in": "revPBE+D3", "starting_structure": "a calculated one from the Materials Project"}, "notes_on_the_results": {"notes": ["Elastic constants in GPa (atoms relaxed under strains of about 1%): C₁₁ = 455, C₁₂ = 146, C₄₄ = 177.", "A polycrystal, by Hill's mean: bulk modulus 249 GPa, shear modulus 168 GPa, Young's modulus 411 GPa, Poisson's ratio 0.22."]}, "run_times": {"this_calculation": ["Our DFT code, revPBE+D3 relaxation in a fixed cell for the elastic constants, 2 runs (8 atoms, 16×16×16 k-mesh, 4 steps): 99 s to 2.2 min each on 16 vCPUs (Intel Xeon)."]}}